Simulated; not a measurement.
{"formula": "BaLaCu10", "space_group": "Pmmm", "property": "optical response and colour of a metal", "method": {"name": "r²SCAN", "program": "dft", "known_error": "In our tests on 21 metals, its reflectance near 633 nm missed the measured one by 4 percentage points in the median, but by 19 to 28 in copper, TiN and AuAl₂, and in an earlier test by 38 in VN."}, "notes": ["The spectrum is that of independent particles, without local fields or spin–orbit coupling. The free electrons' damping isn't calculated, but taken as 0.1 eV. The transitions between bands are smeared by 0.1 eV, and their lifetimes, which would smooth peaks and dips, are left out.", "A reflectance is a flat surface's at normal incidence, and the colour is that of its mirror reflection in daylight. They and ε are means over polarisations. The film is free-standing and has that mean ε, and the sunlight is AM1.5G. The sphere is far smaller than the wavelength, and a value for a range is a mean over photon energy.", "r²SCAN puts the filled d bands of Cu too high, so any transitions from them begin too low, in a true metal by some tenths of an eV. r²SCAN misplaces the f levels of La, so the transitions from or to them are unreliable.", "The lowest plasmon is taken as the first energy at which ε₁ rises through zero with an ε₂ under 2, or under 5 if that zero is sharp."], "structure": {"cell": {"a": 3.996, "b": 5.294, "c": 9.133}, "sites": [["Ba", "1a", 0, 0, 0], ["La", "1g", 0, 0.5, 0.5], ["Cu", "1d", 0.5, 0, 0.5], ["Cu", "1f", 0.5, 0.5, 0], ["Cu", "2q", 0, 0, 0.3386], ["Cu", "2r", 0, 0.5, 0.1729], ["Cu", "4v", 0.5, 0.2575, 0.2611]], "relaxed_in": "r²SCAN", "starting_structure": "a calculated one from the Alexandria database"}, "values": {"unscreened_plasma_energy_of_free_electrons_eV": 4.29, "least_unscreened_plasma_energy_over_polarisations_eV": 3.37, "polarisation_of_plasmon_and_onset": "along a", "lowest_plasmon_eV": null, "interband_onset_eV": null, "reflectance_percent": {"450 nm": 48, "550 nm": 51, "633 nm": 60, "650 nm": 63}, "permittivity_at_633_nm": {"ε1": -6.2, "ε2": 9.5}, "interband_ε2": {"0.5 eV": 105, "0.75 eV": 64, "1 eV": 35, "1.25 eV": 21, "1.5 eV": 14, "2 eV": 9.3, "3 eV": 9.9, "5 eV": 6.6}, "plasmonic_quality_−ε1/ε2_at_633_nm": 0.66, "colour_CIELAB": {"L*": 78, "a*": 5, "b*": 4, "C*": 7}, "sunlight_absorbed_by_an_opaque_piece_percent": 33, "daylight_through_a_10_nm_film_percent": 40, "width_of_hyperbolic_range_eV": 0.0, "absorption_of_a_small_sphere_in_water_um2_per_um3": {"400 to 700 nm": 25, "700 to 1350 nm": 4.4}, "mean_interband_ε2_from_800_to_2500_nm": 43}, "ground_state": {"method": "r²SCAN", "program": "dft", "energy_above_hull_meV_per_atom": 40, "magnetic_order": "none"}, "notes_on_the_results": {"notes": ["The free electrons' plasma energy is 4.29 eV (5.6 along a, 3.5 along b and 3.4 along c). The plasmon is given for light polarised along a, where the crystal conducts best. That polarisation's ε₁ first rises through zero at 4.07 eV, but with an ε₂ of 5.3 that is too damped to count as a plasmon. That polarisation has no plasmon up to 22 eV.", "For light polarised along a, the ε₂ of the transitions between bands is already over 1 at 0.3 eV, the lowest energy that is looked at, so no onset is given.", "At 633 nm, by axis, ε is −10 + 6.4i along a, −4.4 + 11i along b and −4.2 + 11i along c. Depending on the polarisation, it reflects 74% along a, 54% along b and 53% along c, a contrast of 21 points.", "The absorption of a small sphere of it in water has no strong, clear peak between 0.5 and 5 eV, but rises to 79 μm² per μm³ by 5 eV. The sphere's plasmon needs ε₁ near −3.5 and a small ε₂.", "From 4.08 eV to 4.45 eV, ε₁ is negative for one polarisation and positive for another, and that is the widest of several such stretches. But to count as hyperbolic it has to be larger in size than ε₂ in both, and no such range is 0.05 eV wide. Within that stretch it comes nearest at 4.20 eV, where ε is 0.30 + 5.9i along a, −0.99 + 6.5i along b and −0.94 + 6.9i along c."]}, "run_times": {"this_property": ["r²SCAN single point with independent-particle optics (12 atoms, 288 k-points, 72-point k-mesh for the optics, 185 bands, k·p interpolation between the k-points): 2.6 min on 4 vCPUs (Intel Xeon 6975P-C)."]}}